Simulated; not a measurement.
{"formula": "BaSnSi3O9", "space_group": "P-6c2", "property": "orbital make-up of the electronic states", "method": {"name": "r²SCAN, with Löwdin's projections of the states", "program": "our DFT code", "known_error": "In our tests on 61 crystals, our DFT code and VASP agreed within 0.05 eV on a centre and 1 point on a share nine times in ten, but another choice of orbitals often changes a share by 10 to 60% of itself, and typically moves a centre by 0.1 eV, or by 0.3 for an early metal's d and 0.7 for a metal's p."}, "notes": ["Our DFT code projects the states on free atoms' orbitals, made orthogonal by Löwdin's method, and our own script averages over energy, so counts and shares are approximate.", "A shell's centre is the mean energy of the middle 80% of its filled states, over all its element's atoms, and its marks are the means around their 10% and 90% points. Its count includes its share of the bonds, so a formally empty shell has one too.", "What a shell has below the lowest energy that is counted, as in the 2s bands of N, O and F, is left out, so its count can be short.", "Energies are from the valence-band top, and states are counted down to −12 eV, or −17 for Ba 5p and Sn 5s. A shell may have gaps between its marks, so its centre is a mean and needn't be a level. Weight in a distant band can pull a mark far out, and the centre too.", "The shares of the highest filled and the lowest empty state are means over any states that are degenerate with them. Those within 0.3 eV can differ, since a flatter band nearby can outweigh that state.", "The empty d shell of Ba is projected on for the shares, and not for the counts.", "The d shell of Ba is wide enough to take in part of the neighbours' states, so its weight in the filled states can be too high.", "These states are calculated without spin–orbit coupling, which would split Ba 5p and Sn 5p.", "The remaining notes are on the crystal's structure and ground state.", "The gap in r²SCAN is typically 20 to 30% too narrow, by our tests."], "caution": "Some of these results are doubtful; see the notes after them.", "structure": {"cell": {"a": 6.753, "c": 9.888}, "sites": [["Ba", "2a", 0, 0, 0], ["Sn", "2c", "1/3", "2/3", 0], ["Si", "6k", 0.4479, 0.0503, 0.25], ["O", "6k", 0.4174, 0.2774, 0.25], ["O", "12l", 0.0873, 0.41, 0.1144]], "relaxed_in": "r²SCAN", "starting_structure": "a measured one from the Crystallography Open Database"}, "values": {"filled_shells": {"Ba 5p": {"electrons_per_atom": 5.9, "centre_eV": -10.31, "lower_mark_eV": -10.5, "upper_mark_eV": -9.6}, "Sn 5s": {"electrons_per_atom": 0.6, "centre_eV": -7.04, "lower_mark_eV": -8.4, "upper_mark_eV": -4.8}, "Sn 5p": {"electrons_per_atom": 0.9, "centre_eV": -4.35, "lower_mark_eV": -6.1, "upper_mark_eV": -2.3}, "Si 3p": {"electrons_per_atom": 0.9, "centre_eV": -4.33, "lower_mark_eV": -6.7, "upper_mark_eV": -1.9}, "O 2p": {"electrons_per_atom": 5.2, "centre_eV": -2.56, "lower_mark_eV": -6.2, "upper_mark_eV": -0.6}}, "shares_within_0.3_eV_of_the_valence_band_top_percent": {"O 2p": 98, "the rest": 1}, "shares_within_0.3_eV_of_the_conduction_band_bottom_percent": {"Sn 5s": 19, "Ba 5d": 14, "O 2p": 7, "Si 3p": 2, "the rest": 58}, "shares_of_the_highest_filled_state_percent": {"O 2p": 99, "the rest": 1}, "shares_of_the_lowest_empty_state_percent": {"Sn 5s": 18, "Ba 5d": 12, "O 2p": 5, "Si 3p": 1, "the rest": 64}}, "ground_state": {"method": "r²SCAN", "program": "our DFT code", "energy_above_hull_meV_per_atom": 0, "magnetic_order": "none"}, "notes_on_the_results": {"notes": ["The highest energy at which Ba 5p holds most of the states is −10.20 eV, and the next band begins 1.60 eV above that.", "The rest of the states lies in shells that aren't named, such as most elements' outer s, or in no orbital, as between the atoms. At the conduction-band bottom it is so large that the named shells are a poor description. Most metals' empty p shells aren't projected on, so their neighbours' counts and shares take in part of that weight."]}, "run_times": {"this_property": ["Our DFT code, r²SCAN single point with density of states, 2 runs (28 atoms, 75 k-points, 600-point k-mesh for the density of states): 48 to 65 s each on 16 vCPUs.", "Of these, the runs added for the analysis of the shells used 13 vCPU-minutes.", "Of these, the runs added for the analysis of the band edges used 17 vCPU-minutes."]}}